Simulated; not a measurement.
{"formula": "Bi2Sn2Se5", "space_group": "P-3m1", "property": "Seebeck coefficient against doping and temperature", "of": {"carriers": "holes"}, "method": {"name": "Boltzmann equation at a constant relaxation time, on HSE06's bands with spin–orbit coupling, as our own script fitted them to its levels and r²SCAN's", "program": "The DFT code and BoltzTraP2 26.3.1", "known_error": "In our tests on five undoped semimetals at 300 K, it had the wrong sign in two, and missed the measured coefficients by 8 to 79 μV/K, while it gave another, Fe₂VAl, a false gap of about 1 eV. In later tests with the DFT code on ScAs and WSi₂, whose bands overlap by over 1 eV, it had the right signs, and missed their small coefficients by up to 7 μV/K. In our tests on 16 doped crystals with gaps under 1 eV in r²SCAN, it missed 66 measured coefficients by 20 μV/K in the median, and nine in ten by under 70. Our checks add no k-points between the lines that a note describes, so a value can occasionally be off by several times what they show, above all where many bands cross near an edge, as in a supercell."}, "notes": ["Each mass is that of one parabolic band with as many holes and the same conductivity or Seebeck coefficient. Those are of the holes alone, and count the undoped crystal's own among them.", "The values without an axis are for grains of all orientations side by side.", "While one sign of carrier conducts, the coefficient depends on how the relaxation time changes with energy, and not on its length. The second set of values has scattering in proportion to the density of states, which in doped crystals missed measurements by more, nearly always falling short, and sometimes had the wrong sign.", "The highest power factor is sought among the dopings of 10¹⁷ to 10²¹ per cm³ that give the coefficient the carriers' own sign, and leave the Fermi level within 0.5 eV of the gap.", "Doping only moves the Fermi level in the static crystal's bands, which is crude at 10²¹ per cm³. Phonon drag and polarons are left out, and whether the crystal can be so doped or so heated isn't calculated.", "The remaining notes are on the crystal's structure and ground state.", "Without spin–orbit coupling, the gap in r²SCAN+rVV10 of a compound of Pb, Bi or Po can be far wider than the real one, as it is in PbTe and Bi₂Te₃.", "With spin–orbit coupling a gap in r²SCAN+rVV10 is usually too narrow, so it needn't be nearer the real one than the gap without."], "caution": "Some of these results are doubtful; see the notes after them.", "structure": {"cell": {"a": 4.182, "c": 16.697}, "sites": [["Bi", "2c", 0, 0, 0.3261], ["Sn", "2d", "1/3", "2/3", 0.1061], ["Se", "1a", 0, 0, 0], ["Se", "2d", "1/3", "2/3", 0.4173], ["Se", "2d", "1/3", "2/3", 0.7904]], "relaxed_in": "r²SCAN+rVV10", "starting_structure": "a calculated one, made by putting other elements into a structure from the Materials Project or the Crystallography Open Database and relaxing it with the learned potential PET-OMat"}, "values": {"net_doping_per_cm3": [1e+18, 1e+19, 1e+20, 1e+21], "seebeck_coefficient_microvolt_per_K": {"300 K": [332, 328, 172, 58], "600 K": [126, 230, 257, 97], "900 K": [98, 127, 242, 121]}, "seebeck_coefficient_with_scattering_by_density_of_states_microvolt_per_K": {"300 K": [-132, 199, 68, 23], "600 K": [-107, -94, 97, 46], "900 K": [-89, -87, -25, 63]}, "seebeck_coefficient_by_axis_microvolt_per_K": {"a": {"300 K": [281, 343, 185, 63], "600 K": [67, 187, 266, 105], "900 K": [47, 78, 231, 129]}, "c": {"300 K": [409, 309, 152, 50], "600 K": [297, 328, 241, 80], "900 K": [290, 294, 267, 103]}}, "conductivity_over_relaxation_time_1e18_per_ohm_m_s": {"300 K": [0.15, 0.95, 8.5, 55], "600 K": [1.2, 1.4, 6.6, 48], "900 K": [3.4, 3.5, 6.2, 40]}, "conductivity_over_relaxation_time_by_axis_1e18_per_ohm_m_s": {"a": {"300 K": [0.13, 0.8, 7.6, 55], "600 K": [1.4, 1.5, 6.3, 49], "900 K": [4.0, 4.1, 6.5, 42]}, "c": {"300 K": [0.17, 1.2, 10, 54], "600 K": [0.94, 1.3, 7.0, 45], "900 K": [2.1, 2.4, 5.8, 36]}}, "undoped_seebeck_coefficient_microvolt_per_K": {"300 K": 78, "600 K": 111, "900 K": 95}, "undoped_seebeck_coefficient_with_scattering_by_density_of_states_microvolt_per_K": {"300 K": -219, "600 K": -107, "900 K": -89}, "undoped_seebeck_coefficient_by_axis_microvolt_per_K": {"a": {"300 K": -5, "600 K": 52, "900 K": 44}, "c": {"300 K": 272, "600 K": 291, "900 K": 290}}, "undoped_conductivity_over_relaxation_time_1e18_per_ohm_m_s": {"300 K": 0.11, "600 K": 1.2, "900 K": 3.4}, "undoped_conductivity_over_relaxation_time_by_axis_1e18_per_ohm_m_s": {"a": {"300 K": 0.12, "600 K": 1.4, "900 K": 4.0}, "c": {"300 K": 0.1, "600 K": 0.91, "900 K": 2.1}}, "undoped_carriers_of_each_sign_per_cm3": {"300 K": 5.5e+17, "600 K": 9.1e+18, "900 K": 3.3e+19}, "fermi_level_below_the_valence_band_top_eV": {"300 K": [-0.08, -0.02, 0.05, 0.18], "600 K": [-0.13, -0.11, -0.01, 0.16], "900 K": [-0.17, -0.16, -0.08, 0.13]}, "conductivity_mass_in_electron_masses": {"300 K": [0.29, 0.3, 0.33, 0.51], "600 K": [0.41, 0.42, 0.44, 0.59], "900 K": [0.54, 0.54, 0.56, 0.7]}, "seebeck_mass_in_electron_masses": {"300 K": [1.3, 1.3, 1.6, 2.0], "600 K": [1.7, 1.7, 1.8, 1.7], "900 K": [1.7, 1.7, 1.7, 1.5]}, "highest_power_factor_over_relaxation_time_1e10_W_per_m_K2_s": {"300 K": 29, "600 K": 59, "900 K": 69}, "doping_at_that_power_factor_per_cm3": {"300 K": 3e+20, "600 K": 4e+20, "900 K": 5e+20}, "seebeck_coefficient_at_that_power_factor_microvolt_per_K": {"300 K": 119, "600 K": 164, "900 K": 173}, "gap_of_these_bands_eV": 0.14}, "ground_state": {"method": "r²SCAN+rVV10", "program": "dft", "energy_above_hull_meV_per_atom": 18, "magnetic_order": "none"}, "notes_on_the_results": {"notes": ["The bands are r²SCAN's, corrected by a fit to HSE06's own levels at 34 k-points. Near the edges the fit misses a point that is left out of it by about 2 meV, on average.", "The bands have a gap of 0.14 eV, against a gap of 0.03 eV in r²SCAN with spin–orbit coupling. A narrow gap or an overlap can change much with the method, and these results with it. HSE06 was made self-consistent on a thin k-mesh, which can widen a narrow gap by about 0.05 eV.", "The sums count the calculated bands' states within 1.2 eV of the band edges, with BoltzTraP2's limit on the Fermi function's argument (fd._FD_XMAX) set to 60. For the second set, our script finds the mean squared velocity at each energy in bins of 0.005 meV, on up to eight randomly shifted k-meshes.", "BoltzTraP2 interpolated the bands from 2,353 k-points that symmetry leaves distinct, and misses further points near the edges by about 1 meV. The crystal's lattice planes lie up to 16.7 Å apart, so each k-point near a band edge was put on a line of 16 across the zone, at right angles to those planes. As a check, the sums were repeated with lines of half as many, and with a Fourier series that is smoother from one line to the next, and on a coarser mesh of the interpolated bands, each time with other random shifts. That changes the given tables of Seebeck coefficients and conductivities by 1% or less, with a coefficient's size taken as at least 86 μV/K and at most 500.", "The undoped crystal's own electrons and holes change the coefficient by 10 μV/K or more up to 10¹⁸ per cm³ at 300 K, up to 10¹⁹ at 600 K and up to 10²⁰ at 900 K, and the second set's often at heavier doping and lower temperature too. Those values hang on the gap, and on giving electrons and holes the same relaxation time.", "The undoped values hang on the gap, and the coefficient above all on the assumption that electrons and holes have the same relaxation time. At 300, 600 and 900 K the two sets disagree even in its sign, so the bands alone don't settle it."]}, "run_times": {"this_property": ["r²SCAN single point, 2 runs (9 atoms): 7 s (36 k-points) and 12 s (225 k-points) on 4 vCPUs (AMD EPYC).", "r²SCAN single point with band energies (9 atoms, 144 k-points, bands at 95 k-points): 14 s on 16 vCPUs (AMD EPYC).", "r²SCAN single point with band energies (9 atoms, 144 k-points, bands at 46 k-points): 19 s on 4 vCPUs (AMD EPYC).", "r²SCAN+SOC single point with band energies, 8 runs (9 atoms, 98 k-points): from 15 s (bands at 4 k-points) to 28 s (bands at 75 k-points) on 16 vCPUs, summing to 2.8 min.", "Gaussian-process model of a hybrid's correction to the bands, 3 runs: 1 s each on 4 vCPUs (Intel Xeon), summing to 3 s.", "HSE06+SOC single point with band energies, 2 runs (9 atoms, 16 k-points, light settings): 2.8 min (bands at 18 k-points) and 3.6 min (bands at 12 k-points) on 16 vCPUs.", "r²SCAN+SOC single point with band energies, 19 runs (9 atoms, 98 k-points): from 36 s (bands at 106 k-points) to 2.4 min (bands at 107 k-points) on 16 vCPUs (Intel Xeon), summing to 24 min.", "BoltzTraP2, band interpolation and Boltzmann transport, 4 runs (9 atoms, 6 bands): from 18 s (1,185 irreducible k-points) to 1.7 min (2,353 irreducible k-points) on 4 vCPUs (AMD EPYC), summing to 4.3 min.", "Together these used 9.2 vCPU-hours."]}}